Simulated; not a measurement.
{"formula": "Ni(NO3)2", "space_group": "Pa-3", "property": "electric field gradients and quadrupole couplings", "method": {"name": "r²SCAN+U (U = 2.4 eV on Ni)", "program": "dft", "known_error": "In our tests on 74 crystals, none a known magnet or with a U, 83 quadrupole couplings lay typically 10% from the measured ones, but small ones can be far off, and in four salts with nearly degenerate d orbitals Fe's Mössbauer splittings were mostly 1.6 to 3 times too large."}, "notes": ["The gradients are for atoms at rest. Vzz is the tensor's principal value of largest size. A coupling is the size of eQVzz/h, for the isotope's tabulated quadrupole moment Q (Stone, IAEA, INDC(NDS)-0833, 2021).", "The gradients are those of the magnetic state, whose order, uneven filling of the orbitals or slight distortion can give a site a gradient or an asymmetry that the structure's symmetry forbids. Where it makes a site's atoms differ, the largest is given. An NQR line leaves out the hyperfine field of that order, which would split it.", "The remaining notes are on the crystal's structure and ground state.", "In our tests on oxides of divalent Mn or Ni, the gap in r²SCAN with a U was mostly too narrow, by up to 1.8 eV.", "r²SCAN+U can choose the wrong magnetic order, or give one to a crystal that really has none."], "caution": "The crystal's structure or ground state is in some doubt; see the notes after the results.", "structure": {"cell": {"a": 7.409}, "sites": [["Ni", "4a", 0, 0, 0], ["N", "8c", 0.322, 0.322, 0.322], ["O", "24d", 0.0572, 0.7046, 0.3179]], "relaxed_in": "r²SCAN+U (U = 2.4 eV on Ni)", "starting_structure": "a calculated one from the Open Quantum Materials Database"}, "values": {"sites": {"Ni": {"Vzz_1e21_V_per_m2": 0.0}, "N": {"Vzz_1e21_V_per_m2": -1.04, "asymmetry": 0.0, "Vzz_axis": "along ⟨111⟩", "isotope": "14N", "quadrupole_coupling_size_MHz": 0.514, "highest_NQR_line_MHz": 0.385}, "O": {"Vzz_1e21_V_per_m2": 21.6, "asymmetry": 0.6, "isotope": "17O", "quadrupole_coupling_size_MHz": 13.4, "highest_NQR_line_MHz": 3.77}}}, "ground_state": {"method": "r²SCAN+U", "program": "dft", "energy_above_hull_meV_per_atom": 0, "magnetic_order": "ferromagnetic", "kind_of_order_is_decided_in_this_method": false}, "notes_on_the_results": {"notes": ["Among the atoms of N, Vzz lies along 4 different directions.", "By Löwdin's projections, N's p orbital along the axis of Vzz holds 1.15 electrons, and the two across it 0.97 each on average. These counts move charge from anions to cations, so they compare only between sites with like neighbours, and to about 0.03 electron. In our tests an imbalance of under 0.2 electron followed the gradient poorly.", "At Ni, Vzz is under 0.005 in size, and is counted as zero.", "The remaining notes are on the crystal's structure and ground state.", "The magnetic order is undecided, since the lowest states are too close to rank with confidence.", "The gap depends on the order: in r²SCAN+U and on the same k-points, another state, with opposed spins and no net moment, has a gap that is 0.08 eV wider."]}, "run_times": {"this_property": ["r²SCAN+U single point with electric field gradients (36 atoms, 128 k-points, spin-polarised): 29 s on 16 vCPUs (AMD EPYC).", "r²SCAN+U single point (36 atoms, 128 k-points, spin-polarised): 31 s on 16 vCPUs (AMD EPYC).", "Together these used 16 vCPU-minutes."]}}